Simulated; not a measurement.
{"title": "On amorphous HfO₂ with 6.7 F per nm², SiCl(CH₃)₃ hands one Cl to one Hf atom, and leaves with one of the surface's halogen atoms", "sort": "barrier of a ligand exchange", "process": "A model of a step in thermal atomic layer etching. Materials and reagents are varied systematically, so this pair needn't be a known or workable etch.", "equation": "F* + SiCl(CH₃)₃ → Cl* + SiF(CH₃)₃", "notation": "A star marks what is bound to the surface. Each gas is the one written molecule, though some would condense or form dimers, as those of Al and Ga do strongly.", "surface": "amorphous HfO₂ with 6.7 F per nm². The reacting atom is one of the top Hf atoms, chosen for its bonds to F. It starts with 5 F and 1 O as neighbours, of which 1 F is terminal. Only paths that hand the ligand to that atom were searched. A deeper search found a form 0.21 eV lower in r²SCAN+rVV10, from which no path was sought.", "series": [{"series": "On fluorides and fluorinated surfaces, SiCl(CH₃)₃ hands one Cl to a metal atom, and leaves with one of the surface's halogen atoms", "what_changes": "the surface", "here": "amorphous HfO₂ with 6.7 F per nm²"}, {"series": "On amorphous HfO₂ with 6.7 F per nm², a reagent hands one Cl to one Hf atom, and leaves with one of the surface's halogen atoms", "what_changes": "the reagent", "here": "SiCl(CH₃)₃"}, {"series": "On amorphous HfO₂ with 6.7 F per nm², a compound of Si hands one Cl to one Hf atom, and leaves with one of the surface's halogen atoms", "what_changes": "the ligands that stay", "here": "SiCl(CH₃)₃"}, {"series": "On amorphous HfO₂ with 6.7 F per nm², Si(CH₃)₃L hands one L to one Hf atom, and leaves with one of the surface's halogen atoms", "what_changes": "the ligand L", "here": "Cl"}], "method": {"slab": "The slab was cut from a glass that the learned potential PET-MAD-S 1.6 quenched from the melt, and that r²SCAN+rVV10 relaxed to zero stress. Its lower part is held, and carries three split water molecules. That potential placed the water, and annealed the slab, and r²SCAN+rVV10 then chose among several forms. The top's F atoms took the places of the hydroxyls from four split water molecules. For this record DFT relaxed all but the 49 held atoms of the slab's 97 (Hf₂₈H₆O₅₅F₈), in a periodic cell of 11.05 by 10.82 Å at 92° (1.19 nm²) that is 30 Å high.", "dft": "Plane-wave PAW DFT, with a cutoff of 570 eV (around which the plane waves fade out), the Γ point alone, Gaussian smearing of 0.02 eV and a dipole correction. Each gas is one molecule in a box, at the same cutoff. Structures were converged on r²SCAN+rVV10's own forces, to 0.03 eV/Å unless a doubt says otherwise, by our optimiser, in which a learned potential only chooses the next point. Each energy is then a single point with a search for lower electronic states, magnetic ones included. The values in HSE06-D3(BJ), rev-vdW-DF2, RPBE and ωB97M-V are such single points on r²SCAN+rVV10's structures, and not those methods' own minima or saddles. RPBE has no dispersion term, so can put a state that dispersion binds, as it does a large adsorbed molecule, far too high.", "search": "Paths were searched with the potential PET-MAD (PET-MAD-S 1.6, learned from r²SCAN without spin), with D3(BJ) added. From 11 choices of reacting atoms it relaxed 224 poses with the bonds half made, tried to climb from 33 of them to saddles, and drove the bonds from 20 other starts, and found 20 paths, repeats included. The choices were of these sorts: Si goes to a terminal F of the same Hf atom; Si goes to a bridging F of the same Hf atom; Si goes to a bridging F that isn't bonded to that Hf atom. 3 of the lowest paths were then tried in DFT. The record gives one that runs downhill from the gas if there is one, and otherwise the lowest, preferring those without side reactions. Each saddle has a negative curvature in DFT, and was followed down on both sides. A lower path, or another reaction altogether, may exist. Any barrier between the gas and the path's start wasn't searched for in DFT. Where a path's products lie above its saddle, it was ranked mostly by their energy in the potential. The potential also searched for deeper bound states, from about 30 starts in which the ligand had already passed.", "zero_point_terms": "They are harmonic, from the vibrations of 12 atoms at and around the reacting bonds, with all the others held. None is given for a value whose free molecule isn't wholly among those atoms.", "warnings": "The optimiser's points go through the program's interface for dynamics, which can warn of a trajectory's energy whenever the search jumps to an unrelated structure. A real change of electronic state at a given structure shows against its single point, and is then listed as a doubt."}, "known_errors": ["This sort missed our check against the temperatures at which chlorosilanes begin to exchange Cl for F on fluoride powders, which tests only an order. Over 14 cases, the path's highest point over the free reagent in r²SCAN+rVV10 put 16 of 22 like pairs (73%) in the measured order, where the mark was 75% and chance gives 50%. No other reagent or sort of surface was tested. Si(CH₃)₄, which doesn't react, lay above SiCl₄ on 5 of the 5 fluorides that have both values, where the mark was 5 of 6. No single step's measured barrier was found.", "A search with twice the effort and another seed led DFT to a highest saddle or a product over 0.1 eV lower in 8 of 28 repeated cases (by up to 1.19 eV), and to another sort of outcome in 3. On bare oxides alone, it found a lower one in 4 of 7. A finer k-mesh changed 14 cases' energies by 0.003 eV on average (0.4% of their mean size), and by at most 0.01.", "Molecules and crystals passed our check of the changes between like cases, against measured or tabulated enthalpies, which include the vibrations that these energies lack. r²SCAN+rVV10's mean errors, with their shares of the enthalpies' mean size, were 0.17 eV (5%) for 19 sublimations of halides, 0.10 eV (9%) for 13 gaseous dimers and adducts, 0.31 eV (33%) for 9 gas reactions that each exchange two to four F for Cl (half of it from InF₃ alone) and 0.33 eV (35%) for 4 reactions that form gaseous acetylacetonates. In the first two groups its values mostly lie above the enthalpies. On r²SCAN+rVV10's structures the four shares were 4, 8, 50 and 52% in HSE06-D3(BJ); 11, 10, 39 and 46% in rev-vdW-DF2; 43, 42, 41 and 53% in RPBE; 4, 5, 35 and 24% in ωB97M-V.", "Energies are electronic ones, extrapolated to no smearing, with no zero-point, thermal or entropy terms and no spin–orbit coupling. They hold for this slab and coverage, and the slab's size wasn't varied for this case."], "doubts": ["This is one patch of 1.2 nm² of one glass, whose sites differ from each other and from other patches'.", "Some of these results are doubtful; see the notes after them."], "reacting_bonds": {"site_and_mechanism": "Si goes to a terminal F of the same Hf atom", "bonds_to_form": ["Cl99–Hf55", "Si98–F97"], "bonds_to_break": ["Si98–Cl99"], "bonds_free_to_break_or_stay": ["F97–Hf55"]}, "outcome": "One saddle was found on the path. Off this path, a larger rise is the leaving molecule's desorption (with any later settling of the surface), after the exchange, from the most strongly bound state that a separate search found.", "values": [{"quantity": "barrier", "definition": "The energy of the saddle less that of the adsorbed complex. The path itself starts 0.31 eV above the latter, and no barrier between those two was calculated.", "eV": {"r²SCAN+rVV10": 1.01, "HSE06-D3(BJ)": 1.12, "rev-vdW-DF2": 0.98, "RPBE": 0.96, "ωB97M-V": 0.94}, "agreement": "The slab's 4 methods with dispersion span 0.18 eV, or 18% of r²SCAN+rVV10's value.", "zero_point_term_to_add_eV": {"r²SCAN+rVV10": -0.02}}, {"quantity": "saddle's energy from the gas", "definition": "The energy of the saddle less that of the reactants apart. It's negative where the saddle lies below the gas's level.", "eV": {"r²SCAN+rVV10": 0.11, "HSE06-D3(BJ)": 0.14, "rev-vdW-DF2": 0.25, "RPBE": 1.01, "ωB97M-V": 0.06}, "agreement": "The slab's 4 methods with dispersion agree on the sign, and span 0.19 eV, or 173% of r²SCAN+rVV10's value. RPBE, without dispersion, has the same sign as r²SCAN+rVV10."}, {"quantity": "reverse barrier", "definition": "The energy of the saddle less that of the path's end.", "eV": {"r²SCAN+rVV10": 0.94, "HSE06-D3(BJ)": 0.98, "rev-vdW-DF2": 0.86, "RPBE": 0.81, "ωB97M-V": 0.97}, "agreement": "The slab's 4 methods with dispersion span 0.12 eV, or 13% of r²SCAN+rVV10's value.", "zero_point_term_to_add_eV": {"r²SCAN+rVV10": -0.02}}, {"quantity": "largest rise", "definition": "Each method's own largest rise from one state to a later one, between the reactants and the products, among the path's states that it calculated. In r²SCAN+rVV10 it's from the adsorbed complex to the saddle.", "eV": {"r²SCAN+rVV10": 1.01, "HSE06-D3(BJ)": 1.12, "rev-vdW-DF2": 0.98, "RPBE": 1.01, "ωB97M-V": 0.94}, "agreement": "The slab's 4 methods with dispersion span 0.18 eV, or 18% of r²SCAN+rVV10's value.", "zero_point_term_to_add_eV": {"r²SCAN+rVV10": -0.02}}, {"quantity": "adsorption energy", "definition": "The energy of the adsorbed complex less that of the reactants apart. It's negative where the gas binds, before it reacts. Only places near the reacting sites were searched.", "eV": {"r²SCAN+rVV10": -0.9, "HSE06-D3(BJ)": -0.98, "rev-vdW-DF2": -0.74, "RPBE": 0.05, "ωB97M-V": -0.88}, "agreement": "The slab's 4 methods with dispersion agree on the sign, and span 0.24 eV, or 27% of r²SCAN+rVV10's value. RPBE, without dispersion, has the opposite sign to r²SCAN+rVV10."}, {"quantity": "reaction energy", "definition": "The energy of the products apart less that of the reactants apart. It's negative where the step releases energy. The surface after was relaxed from this path's end, and may not be in its lowest form.", "eV": {"r²SCAN+rVV10": -0.15, "HSE06-D3(BJ)": -0.16, "rev-vdW-DF2": -0.1, "RPBE": -0.04, "ωB97M-V": -0.16}, "agreement": "The slab's 4 methods with dispersion agree on the sign, and span 0.06 eV, or 40% of r²SCAN+rVV10's value. RPBE, without dispersion, has the same sign as r²SCAN+rVV10."}, {"quantity": "reaction energy before anything leaves", "definition": "The energy of the path's end less that of the reactants apart.", "eV": {"r²SCAN+rVV10": -0.83, "HSE06-D3(BJ)": -0.84, "rev-vdW-DF2": -0.61, "RPBE": 0.2, "ωB97M-V": -0.91}, "agreement": "The slab's 4 methods with dispersion agree on the sign, and span 0.30 eV, or 36% of r²SCAN+rVV10's value. RPBE, without dispersion, has the opposite sign to r²SCAN+rVV10."}, {"quantity": "desorption energy of what leaves", "definition": "The energy of the products apart less that of the path's end. It includes the surface's relaxation afterwards, and no barrier to it was searched for.", "eV": {"r²SCAN+rVV10": 0.68, "HSE06-D3(BJ)": 0.68, "rev-vdW-DF2": 0.51, "RPBE": -0.24, "ωB97M-V": 0.75}, "agreement": "The slab's 4 methods with dispersion agree on the sign, and span 0.24 eV, or 35% of r²SCAN+rVV10's value. RPBE, without dispersion, has the opposite sign to r²SCAN+rVV10."}, {"quantity": "reaction energy once the surface has settled", "definition": "The same equation's energy, with the surface after in the lowest form that a separate search found for the ligand on that atom. It was relaxed by DFT, at a cutoff of 570 eV throughout, and no path to it was calculated. This record's doubts don't cover that form. It counts from the lower form of the starting surface, and not from the path's own. Any moves count from a rebuilt surface, 0.21 eV below the prepared one in r²SCAN+rVV10, in which the Hf atom has 5 F and 1 O as neighbours. An O and an F beside that atom have traded sites.", "eV": {"r²SCAN+rVV10": -0.2, "rev-vdW-DF2": -0.18, "RPBE": -0.08, "HSE06-D3(BJ)": -0.27, "ωB97M-V": -0.2}, "agreement": "The slab's 4 methods with dispersion agree on the sign, and span 0.09 eV, or 45% of r²SCAN+rVV10's value. RPBE, without dispersion, has the same sign as r²SCAN+rVV10."}, {"quantity": "energy of the deepest bound state that a separate search found", "definition": "From the reactants apart. The potential proposed it, and DFT relaxed it. The way into it wasn't calculated. In it the exchange is done, and the molecule that is to leave is still adsorbed. It has the bonds Hf55–Cl99 2.37, Hf73–F97 2.28, F97–Si98 1.67, Si98–C100 1.85, Si98–C104 1.85 and Si98–C108 1.85 Å.", "eV": {"r²SCAN+rVV10": -1.27, "HSE06-D3(BJ)": -1.39, "rev-vdW-DF2": -1.03, "RPBE": -0.12, "ωB97M-V": -1.32}, "agreement": "The slab's 4 methods with dispersion agree on the sign, and span 0.36 eV, or 28% of r²SCAN+rVV10's value. RPBE, without dispersion, has the same sign as r²SCAN+rVV10."}, {"quantity": "rise from that state", "definition": "The energy of the leaving gas and the surface after the step, less that state's. It is the leaving molecule's desorption (with any later settling of the surface), after the exchange, from the most strongly bound state that a separate search found. It matters only if the molecule reaches that state. The other values count from the path's own states.", "eV": {"r²SCAN+rVV10": 1.12, "HSE06-D3(BJ)": 1.22, "rev-vdW-DF2": 0.93, "RPBE": 0.07, "ωB97M-V": 1.17}, "agreement": "The slab's 4 methods with dispersion span 0.29 eV, or 26% of r²SCAN+rVV10's value."}], "states": {"about": "All of these are r²SCAN+rVV10's, unless a key names another method. An atom's number is its place in the cell, and a bonded neighbour is any atom within about 1.3 times the sum of the covalent radii, which at a saddle can be a mere contact. Energies count from the surface before the step, with any arriving gas far away. An imaginary wavenumber is from DFT's curvature along a direction that the optimiser's model gave, so its size is a lower limit. A slab's gap and edges are those of the whole thin slab at its k-points, surface states and underside included, so they aren't the material's own. Where a molecule has no bound empty level, its LUMO is a state of its box. The dipole is the whole cell's, and is positive where its positive end is on top.", "in_order": [{"state": "the surface before the step", "is": "a minimum", "lengths_Å": {"F97–Hf55": 1.89}, "bonded_neighbours_Å": {"Hf55": "F97 1.89, F72 2.06, F96 2.09, F70 2.15, F94 2.16, O81 1.96", "F97": "Hf55 1.89"}, "bader_charges_e": {"Hf55": 2.81, "F97": -0.69}, "gap_eV": {"r²SCAN+rVV10": 4.34, "HSE06-D3(BJ)": 5.45}, "band_edges_from_the_vacuum_eV": {"r²SCAN+rVV10": {"highest_filled": -7.09, "lowest_empty": -2.74}, "HSE06-D3(BJ)": {"highest_filled": -7.78, "lowest_empty": -2.34}}, "dipole_e_Å": -0.4}, {"state": "the arriving gas", "is": "a molecule of SiC₃H₉Cl", "lengths_Å": {"Si98–Cl99": 2.08}, "bonded_neighbours_Å": {"Si98": "C104 1.86, C100 1.86, C108 1.86, Cl99 2.08", "Cl99": "Si98 2.08"}, "bader_charges_e": {"Si98": 2.96, "Cl99": -0.81}, "homo_lumo_gap_eV": {"r²SCAN+rVV10": 7.08, "HSE06-D3(BJ)": 7.34}}, {"state": "the adsorbed complex", "is": "a minimum off the path, the lowest that was found with the gas whole, which may lie at another site", "energy_eV": -0.9, "lengths_Å": {"Si98–Cl99": 2.15, "Cl99–Hf74": 2.74, "Cl99–F72": 2.92}, "bonded_neighbours_Å": {"F72": "Hf55 2.02, Hf74 2.20", "Hf74": "O51 1.96, O66 2.02, O58 2.04, F72 2.20, F82 2.22, F95 2.26, Cl99 2.74", "Si98": "C104 1.85, C100 1.85, C108 1.86, Cl99 2.15", "Cl99": "Si98 2.15, Hf74 2.74"}, "bader_charges_e": {"F72": -0.76, "Hf74": 2.74, "Si98": 2.93, "Cl99": -0.75, "sum over the atoms from the gas": 0.1}, "gap_eV": {"r²SCAN+rVV10": 4.38, "HSE06-D3(BJ)": 5.49}, "dipole_e_Å": 0.1, "other_bonds_since_the_reactants": "Hf74–Cl99 formed, and Hf74–F77 parted"}, {"state": "the path's start", "is": "a minimum", "energy_eV": -0.59, "lengths_Å": {"Cl99–Hf55": 2.95, "Si98–F97": 3.41, "Si98–Cl99": 2.13, "F97–Hf55": 1.91}}, {"state": "the saddle", "is": "a saddle", "energy_eV": 0.11, "lengths_Å": {"Cl99–Hf55": 2.56, "Si98–F97": 1.93, "Si98–Cl99": 2.53, "F97–Hf55": 2.06}, "angles_deg": {"Si98–Cl99–Hf55": 89, "F97–Hf55–Cl99": 70, "Cl99–Si98–F97": 72, "Hf55–F97–Si98": 126}, "imaginary_wavenumber_per_cm": 120, "bonded_neighbours_Å": {"Hf55": "O81 1.95, F97 2.06, F72 2.07, F96 2.11, F70 2.14, F94 2.19, Cl99 2.56", "F97": "Si98 1.93, Hf55 2.06", "Si98": "C100 1.86, C108 1.87, C104 1.88, F97 1.93, Cl99 2.53", "Cl99": "Si98 2.53, Hf55 2.56"}, "bader_charges_e": {"Hf55": 2.8, "F97": -0.82, "Si98": 2.93, "Cl99": -0.7}, "gap_eV": {"r²SCAN+rVV10": 4.36, "HSE06-D3(BJ)": 5.46}, "dipole_e_Å": 0.01}, {"state": "the path's end", "is": "a minimum", "energy_eV": -0.83, "lengths_Å": {"Cl99–Hf55": 2.43, "Si98–F97": 1.67, "Si98–Cl99": 3.73, "F97–Hf55": 2.24}, "bonded_neighbours_Å": {"Hf55": "O81 1.98, F72 2.08, F96 2.10, F70 2.12, F94 2.17, F97 2.24, Cl99 2.43", "F97": "Si98 1.67, Hf55 2.24", "Si98": "F97 1.67, C104 1.85, C100 1.85, C108 1.85", "Cl99": "Hf55 2.43"}, "bader_charges_e": {"Hf55": 2.79, "F97": -0.88, "Si98": 3.04, "Cl99": -0.69}, "gap_eV": {"r²SCAN+rVV10": 4.36, "HSE06-D3(BJ)": 5.46}, "dipole_e_Å": 0.05}, {"state": "the surface after the step", "is": "a minimum", "lengths_Å": {"Cl99–Hf55": 2.35}, "bonded_neighbours_Å": {"Hf55": "O81 1.94, F72 2.06, F96 2.09, F70 2.14, F94 2.15, Cl99 2.35", "Cl99": "Hf55 2.35"}, "bader_charges_e": {"Hf55": 2.73, "Cl99": -0.63}, "gap_eV": {"r²SCAN+rVV10": 4.35, "HSE06-D3(BJ)": 5.45}, "band_edges_from_the_vacuum_eV": {"r²SCAN+rVV10": {"highest_filled": -7.21, "lowest_empty": -2.86}, "HSE06-D3(BJ)": {"highest_filled": -7.89, "lowest_empty": -2.44}}, "dipole_e_Å": -0.47}, {"state": "the leaving gas", "is": "a molecule of SiC₃H₉F", "lengths_Å": {"Si98–F97": 1.61}, "bonded_neighbours_Å": {"F97": "Si98 1.61", "Si98": "F97 1.61, C104 1.86, C108 1.86, C100 1.86"}, "bader_charges_e": {"F97": -0.88, "Si98": 3.06}, "homo_lumo_gap_eV": {"r²SCAN+rVV10": 7.3, "HSE06-D3(BJ)": 7.62}}]}, "structures": {"about": "Positions in Å of the reacting groups and the atoms that hold them, with the vacuum along +z. The minima and saddles are r²SCAN+rVV10's. The slab is periodic in its plane, so two bonded atoms may be printed a cell apart.", "the path's start": "Hf55 4.61 5.52 16.88; F70 6.76 5.48 16.87; F72 5.19 3.51 16.84; O81 3.34 5.19 15.43; F94 3.13 7.09 17.06; F96 5.46 7.08 15.72; F97 3.86 5.06 18.58; Si98 4.46 7.88 20.41; Cl99 5.69 7.58 18.69; C100 4.75 6.41 21.50; H101 5.81 6.31 21.76; H102 4.18 6.52 22.43; H103 4.42 5.50 21.00; C104 5.12 9.46 21.13; H105 6.19 9.38 21.35; H106 4.98 10.29 20.44; H107 4.60 9.69 22.06; C108 2.70 8.05 19.87; H109 2.58 8.81 19.10; H110 2.32 7.10 19.48; H111 2.09 8.33 20.73", "the saddle": "Hf55 4.62 5.50 16.87; F70 6.75 5.37 16.77; F72 5.14 3.49 16.94; O81 3.38 5.23 15.39; F94 3.15 7.10 17.07; F96 5.50 7.11 15.85; F97 3.29 4.84 18.31; Si98 3.02 5.63 20.05; Cl99 5.22 6.48 19.16; C100 3.28 3.95 20.80; H101 4.35 3.73 20.85; H102 2.90 3.93 21.82; H103 2.81 3.16 20.22; C104 3.35 6.88 21.41; H105 4.31 6.72 21.91; H106 3.33 7.91 21.03; H107 2.55 6.78 22.15; C108 1.31 6.10 19.46; H109 1.35 7.06 18.96; H110 0.88 5.37 18.78; H111 0.66 6.22 20.33", "the path's end": "Hf55 4.62 5.52 16.93; F70 6.70 5.27 16.66; F72 5.04 3.49 17.04; O81 3.37 5.24 15.41; F94 3.13 7.09 17.10; F96 5.51 7.12 15.90; F97 2.89 4.75 18.12; Si98 2.21 4.12 19.52; Cl99 5.26 6.23 19.16; C100 3.44 2.90 20.15; H101 4.43 3.36 20.24; H102 3.15 2.53 21.13; H103 3.51 2.04 19.48; C104 1.96 5.59 20.62; H105 2.91 6.05 20.88; H106 1.34 6.34 20.12; H107 1.45 5.30 21.54; C108 0.61 3.37 18.98; H109 0.02 4.09 18.39; H110 0.77 2.48 18.37; H111 0.01 3.09 19.85", "the deeper bound state": "Hf55 4.63 5.49 16.81; F70 6.78 5.56 16.93; F72 5.22 3.53 16.79; Hf73 7.79 0.30 15.25; O81 3.32 5.16 15.42; F94 3.18 7.06 17.06; F96 5.46 7.09 15.76; F97 8.45 1.38 17.14; Si98 9.26 1.82 18.53; Cl99 4.19 5.22 19.12; C100 8.21 3.16 19.24; H101 7.23 2.78 19.55; H102 8.68 3.61 20.11; H103 8.04 3.95 18.50; C104 9.34 0.27 19.52; H105 8.34 -0.13 19.72; H106 9.91 -0.50 19.00; H107 9.82 0.44 20.49; C108 10.92 2.39 17.95; H109 11.41 1.61 17.35; H110 10.84 3.30 17.36; H111 11.58 2.61 18.78"}, "notes_on_the_results": {"doubts": ["In the adsorbed complex, from which the barrier counts, the gas is bonded to Hf74 and not to the reacting site. It binds there by 0.90 eV in r²SCAN+rVV10, so much of that value may be its release, and not the reaction's own barrier."]}, "run_times": ["search for a molecule's low forms with the learned potential OrbMol-v2, 2 runs (14 atoms): 22 to 32 s each on 8 vCPUs (AMD EPYC).", "search for the step's paths with the learned potential PET-MAD and D3(BJ) (111 atoms): 3,677 s on 16 vCPUs (Intel Xeon).", "r²SCAN+rVV10 relaxation, with the learned potential PET-MAD choosing the steps, 14 runs (97 to 111 atoms): 52 to 180 s each on 16 vCPUs (AMD EPYC, AMD EPYC 9755, Intel Xeon).", "r²SCAN+rVV10 single point, with a search for lower electronic states, 17 runs (97 to 111 atoms): 105 to 332 s each on 16 vCPUs (AMD EPYC, AMD EPYC 9755, Intel Xeon, Intel Xeon 6975P-C).", "r²SCAN+rVV10 relaxation of a molecule in the DFT code, with the learned potential PET-MAD choosing the steps, 3 runs (14 atoms): 24 to 39 s each on 8 vCPUs (AMD EPYC, Intel Xeon).", "r²SCAN+rVV10 single point of a molecule in the DFT code, with a search for lower electronic states, 5 runs (14 atoms): 28 to 63 s each on 8 vCPUs (AMD EPYC, Intel Xeon).", "r²SCAN+rVV10 search for saddles and their ends in the DFT code, with the learned potential PET-MAD choosing the steps (111 atoms): 754 s on 16 vCPUs (AMD EPYC).", "rev-vdW-DF2 single point of a molecule in the DFT code, with a search for lower electronic states, 4 runs (14 atoms): 23 to 47 s each on 8 vCPUs (AMD EPYC, Intel Xeon).", "RPBE single point of a molecule in the DFT code, with a search for lower electronic states, 4 runs (14 atoms): 9 to 30 s each on 8 vCPUs (AMD EPYC).", "HSE06-D3(BJ) single point of a molecule in the DFT code, with a search for lower electronic states, 4 runs (14 atoms): 38 to 71 s each on 8 vCPUs (AMD EPYC, Intel Xeon).", "ωB97M-V single point of a molecule in the DFT code, with a search for lower electronic states, 2 runs (14 atoms): 73 to 158 s each on 8 vCPUs (AMD EPYC).", "rev-vdW-DF2 single point, with a search for lower electronic states, 4 runs (97 to 111 atoms): 85 to 135 s each on 16 vCPUs (AMD EPYC, AMD EPYC 9755).", "RPBE single point, with a search for lower electronic states, 4 runs (97 to 111 atoms): 62 to 113 s each on 16 vCPUs (AMD EPYC, AMD EPYC 9755, Intel Xeon).", "HSE06-D3(BJ) single point, with a search for lower electronic states, 4 runs (97 to 111 atoms): 20 to 25 s each on one H100.", "ωB97M-V single point, with a search for lower electronic states, 4 runs (97 to 111 atoms): 49 to 67 s each on one H100.", "rev-vdW-DF2 single points on 4 structures in the DFT code, with a search for lower electronic states (111 atoms): 764 s on 16 vCPUs (Intel Xeon Platinum 8488C).", "RPBE single points on 4 structures in the DFT code, with a search for lower electronic states (111 atoms): 343 s on 16 vCPUs (AMD EPYC).", "HSE06-D3(BJ) single points on 4 structures in the DFT code, with a search for lower electronic states (111 atoms): 5,461 s on 16 vCPUs (Intel Xeon Platinum 8488C).", "ωB97M-V single points on 4 structures in the DFT code, with a search for lower electronic states (111 atoms): 12,475 s on 16 vCPUs (Intel Xeon 6975P-C).", "r²SCAN+rVV10 force constants by finite differences in the DFT code, 5 runs (97 to 111 atoms): 639 to 1,652 s each on 16 vCPUs (AMD EPYC, AMD EPYC 9755, Intel Xeon).", "r²SCAN+rVV10 force constants by finite differences in the DFT code, 2 runs (14 atoms): 122 to 211 s each on 8 vCPUs (AMD EPYC).", "search for bound states with the learned potential PET-MAD and D3(BJ) (111 atoms): 262 s on 16 vCPUs (Intel Xeon).", "search for low forms with the learned potential PET-MAD and D3(BJ), 2 runs (92 to 97 atoms): 934 to 3,118 s each on 16 vCPUs (AMD EPYC).", "search for low forms with the learned potential PET-MAD and D3(BJ), 2 runs (92 to 97 atoms): 1,340 to 1,864 s each on 32 vCPUs (AMD EPYC, Intel Xeon).", "r²SCAN+rVV10 relaxation of a molecule in the DFT code, with the learned potential OrbMol-v2 choosing the steps, 2 runs (14 atoms): 19 to 33 s each on 16 vCPUs (AMD EPYC).", "a run of the DFT code that needed more memory, 2 runs (14 atoms): 55 to 87 s each on 8 vCPUs (AMD EPYC).", "ωB97M-V single point of a molecule in the DFT code, with a search for lower electronic states, 2 runs (14 atoms): 18 to 19 s each on one H200."]}